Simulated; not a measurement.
{"formula": "BaMg5Bi4", "space_group": "P-3m1", "property": "point defect", "of": {"defect": "Mg on Ba's site"}, "method": {"name": "HSE06 supercell at one k-point, with the atoms held where r²SCAN+rVV10 left them after a search in PBEsol, and corrected for its size", "program": "VASP 6.6.1, with our DFT code for the band gap and the permittivities, and pydefect 0.10.1 for the correction"}, "notes": ["Charges from +2 to −2 were calculated, in a supercell of 60 atoms whose images lie 9.5 Å apart. There, at one mean-value k-point, away from Γ, VASP relaxed 15 defect structures with PBEsol, and then, with r²SCAN+rVV10, the best at each charge that the defect held. A relaxation stops, often at its first step in the second functional, once it is predicted to gain under 4 meV more in the first or 8 meV in the second, and that gain is counted. One that runs out of steps may have up to 50 meV left. The size correction (after Kumagai and Oba) uses a static permittivity of 23 to 24 by axis.", "An electron that might trap itself beside it wasn't sought. Only the nearest neighbours are listed, so longer bonds may be left out.", "The remaining notes are on the crystal's structure and ground state.", "Without spin–orbit coupling, the gap in r²SCAN+rVV10 of a compound of Pb, Bi or Po can be far wider than the real one, as it is in PbTe and Bi₂Te₃.", "With spin–orbit coupling a gap in r²SCAN+rVV10 is usually too narrow, so it needn't be nearer the real one than the gap without."], "values": {"host_band_gap_eV": 0.59, "stable_charges": [0], "transition_levels": []}, "structure": {"cell": {"a": 4.756, "c": 15.643}, "sites": [["Ba", "1a", 0, 0, 0], ["Mg", "1b", 0, 0, 0.5], ["Mg", "2d", "1/3", "2/3", 0.2048], ["Mg", "2d", "1/3", "2/3", 0.67], ["Bi", "2d", "1/3", "2/3", 0.3962], ["Bi", "2d", "1/3", "2/3", 0.8581]], "relaxed_in": "r²SCAN+rVV10", "starting_structure": "a calculated one, made by putting other elements into a structure from the Materials Project or the Crystallography Open Database and relaxing it with the learned potential PET-OMat"}, "ground_state": {"method": "r²SCAN+rVV10", "program": "our DFT code", "energy_above_hull_meV_per_atom": 7, "magnetic_order": "none"}, "notes_on_the_results": {"notes": ["VASP then ran HSE06 on one of the defect's structures and on the perfect cell, with the atoms held. Those are the states that were stable in r²SCAN or might become so, and the hybrid hasn't tested any other charge. The valence-band top is the perfect cell's highest level, moved by r²SCAN's step from its k-point to the true top, and the gap of 0.6 eV is HSE06's by our DFT code. Spin–orbit coupling is left out, and may narrow that gap by up to about 1 eV.", "The defect is neutral at every Fermi level, with no level found in the gap. No positive state was found to be stable in the gap. No negative state was found to be stable in the gap.", "Counting from the valence-band top, the study from r²SCAN+rVV10's energies, in the same gap, has no level in the gap.", "At a charge of 0, it has 6 Bi at 3.32 to 3.40 Å and 6 Mg at 4.21 to 4.27 Å, where Ba had 6 Bi at 3.53 Å and 6 Mg at 4.22 Å."], "on_the_method": {"known_error": "This sort of defect wasn't checked systematically, but donors' levels deeper than 0.1 eV were 0.3 eV from measured ones on average, and anion vacancies' 0.5 eV."}}, "run_times": {"this_property": ["Our DFT code, r²SCAN single point, 2 runs (10 atoms): 6 s (36 k-points) and 8 s (144 k-points) on 4 vCPUs (AMD EPYC).", "Our DFT code, r²SCAN single point with band energies (10 atoms, 98 k-points, bands at 76 k-points): 11 s on 16 vCPUs (AMD EPYC).", "Our DFT code, r²SCAN single point with band energies, 3 runs (10 atoms, 98 k-points): from 8 s (bands at 5 k-points) to 12 s (bands at 26 k-points) on 4 vCPUs (AMD EPYC), summing to 31 s.", "Our DFT code, HSE06 single point with band energies (10 atoms, 72 k-points, bands at 1 k-point): 69 s on 16 vCPUs (AMD EPYC).", "Our DFT code, r²SCAN single point with band energies (10 atoms, 72 k-points, bands at 4 k-points): 5 s on 4 vCPUs (AMD EPYC).", "Our DFT code, r²SCAN DFPT Γ-point phonons, permittivity and Born charges with their ground state (10 atoms, 144 k-points, 1,125-point k-mesh for the density and further k-points of its own for the field's response): 2.6 min on 16 vCPUs (AMD EPYC).", "pydefect, finite-size charge corrections, 12 runs: 2 s each on 4 vCPUs (Intel Xeon), summing to 24 s.", "Its runs, timed or not, include those on the perfect crystal, and the semilocal search for the defect's structures."]}}